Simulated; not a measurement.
{"formula": "MgSi2B12", "space_group": "Pnma", "property": "doping limits", "method": {"name": "r²SCAN supercells of the charged native defects, at one k-point, corrected for their size, and set against HSE06's band edges", "program": "VASP 6.6.1, with our DFT code for the band edges and the permittivity, and pydefect 0.10.1 for the correction", "known_error": "Where two crystals' limits differed by 0.75 eV or more, the one with the lower value had reached the higher measured carrier density in 26 of 26 p-type pairs, mostly against three oxides, and 36 of 47 n-type ones, and in wide gaps the limits can be too hopeful by 0.7 eV or more."}, "notes": ["A limit is the Fermi level at which the first of these native defects costs nothing, and says nothing of whether a dopant dissolves or is shallow.", "The remaining notes are on the crystal's structure and ground state.", "The gap in r²SCAN is typically 20 to 30% too narrow, by our tests."], "structure": {"cell": {"a": 11.003, "b": 6.113, "c": 8.377}, "sites": [["Mg", "4c", 0.0709, 0.25, 0.1589], ["Si", "4c", 0.0817, 0.25, 0.8679], ["Si", "4c", 0.4155, 0.25, 0.1012], ["B", "4c", 0.1007, 0.25, 0.4454], ["B", "4c", 0.1534, 0.25, 0.6487], ["B", "4c", 0.3526, 0.25, 0.3454], ["B", "4c", 0.403, 0.25, 0.5569], ["B", "8d", 0.1693, 0.5148, 0.9668], ["B", "8d", 0.1728, 0.017, 0.5301], ["B", "8d", 0.2082, 0.5919, 0.1662], ["B", "8d", 0.213, 0.091, 0.3335]], "relaxed_in": "r²SCAN", "starting_structure": "a measured one from the Crystallography Open Database"}, "values": {"host_band_gap_eV": 2.64, "p_type_limit_above_valence_band_eV": 0.07, "n_type_limit_below_conduction_band_eV": 0.56, "growth_for_these_limits": "the best for each doping"}, "ground_state": {"method": "r²SCAN", "program": "our DFT code", "energy_above_hull_meV_per_atom": 0, "magnetic_order": "none"}, "notes_on_the_results": {"notes": ["The limits are from vacancies of Mg, Si and B; interstitial Mg, Si and B; the antisites Mg on Si, Mg on B, Si on Mg, Si on B, B on Mg and B on Si. Of the sites of B, only three were calculated. Net charges are in brackets, with any spin. The elements' usual charges are no guide here, so each is taken with its electrons paired at growing charges of both signs, up to one that is too great for it, and beyond 4 only as far as its ions' full charges lead. One that involves only Mg keeps its usual charge, though. Unpaired electrons are tried where one of those states has a level for them. A listed state needn't be the defect's stable one anywhere in the gap, and at a high charge may include carriers that the host traps beside it. A defect that rebuilds its bonds in a way that wasn't calculated may cost less, which would make a limit too hopeful. The supercell has 120 atoms, and its images lie 10.4 Å apart. There, at one mean-value k-point, away from Γ, VASP relaxed 208 defect structures with PBEsol, and then, with r²SCAN, each defect's best at each charge that it held. A relaxation stops, often at its first step in the second functional, once it is predicted to gain under 4 meV more in the first or 8 meV in the second, and that gain is counted. One that runs out of steps may have up to 50 meV left. The size correction (after Kumagai and Oba) uses a static permittivity of 9.2 to 11.9 by axis.", "Aligned by the mean electrostatic potential, HSE06's valence-band top lies 0.44 eV below r²SCAN's, and its conduction-band bottom 0.08 eV above r²SCAN's, whose gap is 2.11 eV with the supercell's settings. The chemical potentials are bounded by the crystal's competing phases, calculated in our DFT code with r²SCAN at 0 K. Any lower form of its own formula is ignored.", "p-type limit: 0.07 eV, counted from the valence-band top into the gap. With the Fermi level there, interstitial Mg (2+) costs nothing. The mean of this limit and that from DD-RSH-CAM's edge is too near zero to tell whether p-type doping is hindered. This is in the growth that favours p-type doping most, with chemical potentials, counted from the elements at 0 K, of −1.66 eV for Mg, −0.17 eV for Si and 0.00 eV for B, in equilibrium with elemental B and solid SiB₃ from the Materials Project.", "In that growth, with the Fermi level at the valence-band top, the formation energies, in the order in which the donors would pin it, are −0.13 eV for interstitial Mg (2+), 0.90 eV for interstitial B (3+), 0.62 eV for Si on B (+), 1.23 eV for Si on Mg (2+), 2.26 eV for interstitial Si (3+, spin 1/2), 3.02 eV for interstitial Si (4+), 1.76 eV for interstitial B (2+, spin 1/2), 1.91 eV for interstitial Si (2+), 3.94 eV for Mg on Si (4+), 3.55 eV for Mg on B (3+), 3.59 eV for Mg on Si (3+, spin 1/2), 2.74 eV for the Si vacancy (2+), 1.50 eV for Si on Mg (+, spin 1/2), 3.68 eV for Mg on B (2+, spin 1/2), 3.98 eV for Mg on Si (2+, spin 1), 2.33 eV for B on Mg (+), 2.55 eV for B on Si (+), 2.60 eV for the B vacancy (+), 2.93 eV for interstitial B (+), 3.17 eV for interstitial Si (+, spin 1/2), 3.58 eV for the Si vacancy (+, spin 1/2), 4.65 eV for Mg on B (+, spin 1) and 4.92 eV for Mg on Si (+, spin 1/2). Where a defect costs more at a greater charge, by these energies it never takes that charge with the Fermi level in the gap. Interstitial Mg (2+) has 9 B at 2.35 to 2.63 Å and 2 Si at 2.38 to 2.58 Å.", "n-type limit: 0.56 eV, counted from the conduction-band bottom into the gap. With the Fermi level there, the Mg vacancy (2−) costs nothing. This is in the growth that favours n-type doping most, with chemical potentials, counted from the elements at 0 K, of −0.31 eV for Mg, 0.00 eV for Si and −0.14 eV for B, in equilibrium with elemental Si and solid MgB₄ from the Materials Project.", "In that growth, with the Fermi level at the conduction-band bottom, the formation energies, in the order in which the acceptors would pin it, are −1.12 eV for the Mg vacancy (2−), −0.11 eV for B on Si (−), 2.18 eV for the Si vacancy (4−), 1.79 eV for the Si vacancy (3−, spin 1/2), 1.97 eV for the B vacancy (3−), 1.78 eV for the B vacancy (2−, spin 1/2), 2.24 eV for the Si vacancy (2−, spin 1), 4.38 eV for B on Mg (3−), 4.73 eV for Si on B (3−), 4.90 eV for interstitial B (3−), 3.38 eV for Si on Mg (2−), 3.55 eV for Mg on Si (2−), 3.80 eV for Si on B (2−, spin 1/2), 3.81 eV for B on Mg (2−, spin 1/2), 4.05 eV for interstitial B (2−, spin 1/2), 2.30 eV for the B vacancy (−, spin 1), 5.33 eV for interstitial Si (2−), 3.15 eV for Si on Mg (−, spin 1/2), 3.18 eV for Mg on B (−), 3.34 eV for the Si vacancy (−, spin 1/2), 3.35 eV for Si on B (−), 3.61 eV for Mg on Si (−, spin 1/2), 3.93 eV for interstitial B (−), 4.10 eV for B on Mg (−) and 5.08 eV for interstitial Si (−, spin 1/2). Where a defect costs more at a greater charge, by these energies it never takes that charge with the Fermi level in the gap. Around the Mg vacancy (2−), its 9 nearest B (at first 2.35 to 2.58 Å away) move by under 0.05 Å on average, and its 2 nearest Si (at first 2.44 to 2.64 Å away) move about 0.15 Å inwards.", "HSE06 often falls short in a gap this wide. DD-RSH-CAM, a hybrid whose exact exchange follows the crystal's screening in r²SCAN, puts the band edges 2.7 eV apart, by our DFT code and without spin–orbit coupling. With its edges in place of HSE06's, the same defects would give a p-type limit of 0.01 eV and an n-type limit of 0.72 eV. In our tests on four oxides and nitrides, published n-type limits lay within about 0.2 eV of DD-RSH-CAM's, and three p-type ones between the two hybrids'.", "The Si vacancy (4+), the Si vacancy (3+), the B vacancy (3+), the B vacancy (2+), Mg on Si (6+), Mg on Si (5+), Si on Mg (4+), Si on Mg (3+), Si on B (3+), Si on B (2+), B on Mg (3+), B on Mg (2+), B on Si (3+) and B on Si (2+) are left out, since each doesn't hold that charge here, and takes electrons from the valence band or from distant atoms. Interstitial Si (4−), interstitial Si (3−), Mg on Si (4−), Mg on Si (3−), Mg on B (3−), Mg on B (2−), Si on Mg (4−), Si on Mg (3−), Si on B (5−), Si on B (4−), B on Si (3−) and B on Si (2−) are left out, since each doesn't hold that charge here, and gives electrons to the conduction band or to distant atoms. Whether a defect holds a charge was tested only in PBEsol or r²SCAN, so a state that is left out might be held with the Fermi level between r²SCAN's band edge and HSE06's. The p-type limit lies beyond r²SCAN's own band edge, so such a state could pin the Fermi level sooner. A hole or an electron in a wide orbital that is made of a band's own states is taken to move with that band's edge from r²SCAN to HSE06. The formation energies above include that change, which is 0.89 eV for interstitial Si (4+), 0.44 eV for interstitial Si (3+, spin 1/2), 0.89 eV for B on Si (+), 0.08 eV for interstitial Si (−, spin 1/2), 0.17 eV for interstitial B (3−), 0.17 eV for Si on B (−) and 0.17 eV for Si on B (3−)."]}, "run_times": {"this_property": ["Our DFT code, r²SCAN single point (60 atoms, 16 k-points): 11 s on 4 vCPUs (AMD EPYC).", "Our DFT code, HSE06 single point with band energies (60 atoms, 16 k-points, bands at 4 k-points): 3.1 min on 32 vCPUs (AMD EPYC).", "Our DFT code, r²SCAN single point with band energies (60 atoms, 54 k-points, bands at 4 k-points): 25 s on 16 vCPUs (Intel Xeon).", "Our DFT code, r²SCAN DFPT Γ-point phonons, permittivity and Born charges with their ground state (60 atoms, 36 k-points, further k-points of its own for the field's response): 2.7 min on 16 vCPUs (Intel Xeon).", "pydefect, finite-size charge corrections, 260 runs: 2 to 5 s each on 4 vCPUs, summing to 13 min.", "Our DFT code, r²SCAN DFPT permittivity and Born charges with their ground state (60 atoms, 36 k-points, further k-points of its own for the field's response): 50 s on 16 vCPUs (AMD EPYC).", "Our DFT code, RPA@r²SCAN dielectric matrix at one q-point with its ground state (60 atoms, 2 k-points, 2,350 empty bands, 100 eV screening cutoff): 4.0 min on 16 vCPUs (Intel Xeon).", "Our DFT code, DD-RSH-CAM single point (60 atoms, 16 k-points): 2.4 min on 32 vCPUs (Intel Xeon).", "Our DFT code, DD-RSH-CAM's screened stand-in single point with band energies (60 atoms, 16 k-points, bands at 4 k-points): 3.3 min on 32 vCPUs (Intel Xeon).", "Its runs, timed or not, include those on the perfect crystal, and any on an element, but not those behind its hull of competing phases."]}}